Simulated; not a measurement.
{"formula": "VIrGe", "space_group": "F-43m", "property": "surface energy and band edges", "of": {"face": "(1 1 0)", "termination": "VIrGe, with VIrGe at 2.05 Å beneath it as cut"}, "method": {"name": "r²SCAN on a slab, with HSE06 for the band edges that are marked so", "program": "dft", "known_error": "In our tests on ten faces, ionisation energies were on average 0.4 eV off in HSE06 and 0.8 in r²SCAN, and up to 1.1 and 1.7 too low (MgO), and seven faces' affinities 0.3 and 0.4 eV off on average, and up to 0.9 and 1.2; the surface energy is untested."}, "notes": ["The band edges given are the crystal's own.", "The surface stress is rough: in our test on one face of a metal, it went from 0.8 to 1.9 N/m with the mesh and the thickness.", "The cut breaks 16.8 V–Ge (2.90 Å), 8.4 Ir–Ge (2.51 Å) and 8.4 V–Ir (2.51 Å) bonds per nm², for the two new faces together.", "The slab is bare and stoichiometric. A learned potential (PET-OMat) chose its cut and starting positions, from which r²SCAN relaxed it, with its middle held. A reconstruction may have been missed.", "The values leave out spin–orbit coupling.", "The remaining notes are on the crystal's structure and ground state.", "In an intermetallic compound, boride, carbide or silicide of a transition metal, the gap in r²SCAN can be too wide as well as too narrow."], "caution": "Some of these results are doubtful; see the notes after them.", "values": {"surface_energy_J_per_m2": 2.4, "ionisation_energy_eV": 4.75, "electron_affinity_eV": 4.2, "ionisation_energy_hse06_eV": 4.78, "electron_affinity_hse06_eV": 3.52, "work_function_eV": 4.48, "gap_at_face_eV": 0.0, "tensile_surface_stress_averaged_over_directions_N_per_m": 2.2, "outer_atoms_move_out_from_slab_middle_A": {"V": -0.08, "Ir": -0.12, "Ge": 0.09}}, "structure": {"cell": {"a": 5.797}, "sites": [["V", "4a", 0, 0, 0], ["Ir", "4c", 0.25, 0.25, 0.25], ["Ge", "4b", 0.5, 0.5, 0.5]], "relaxed_in": "r²SCAN", "starting_structure": "a calculated one from the Alexandria database", "slab": {"atoms": 33, "thickness_A": 22.5, "surface_cell": {"a": 4.1, "b": 5.8, "gamma": 90.0}}}, "ground_state": {"method": "r²SCAN", "program": "dft", "energy_above_hull_meV_per_atom": 0, "magnetic_order": "none"}, "notes_on_the_results": {"notes": ["The face has states of its own at the Fermi level. Moments or a larger reconstruction could open a gap and lower the energy.", "The band edges in HSE06 rest on its gap for the crystal, of 1.26 eV. In our tests on eight semiconductors of Ru or Ir, HSE06's gaps were 0.3 eV wider than measured on average, and r²SCAN's were the nearer in six.", "HSE06 was run on a mesh that is coarse for a slab with no gap, so its band edges are less sure."]}, "run_times": {"this_property": ["The learned potential PET-OMat, first guess at the structure, which DFT may not use (3 atoms): 7 s on 4 vCPUs (AMD EPYC).", "The learned potential PET-OMat, screening and relaxations of candidate slabs, 4 runs (at most 128 atoms): from 27 s (1 face) to 2.4 min (7 faces) on 16 vCPUs, summing to 4.3 min.", "r²SCAN single point, 15 runs: from 8 s (3 atoms, 539 k-points) to 73 s (3 atoms, 4,480 k-points) on 4 vCPUs, summing to 8.7 min.", "r²SCAN single point, 18 runs: from 18 s (15 atoms, 196 k-points, cell with vacuum) to 5.0 min (72 atoms, 56 k-points, cell with vacuum) on 16 vCPUs, summing to 26 min.", "r²SCAN relaxation in a fixed cell, 15 runs (cell with vacuum): from 13 s (15 atoms, 36 k-points, 5 steps) to 11 min (72 atoms, 30 k-points, 6 steps) on 16 vCPUs, summing to 25 min.", "HSE06 single point with band energies (3 atoms, 7×7×7 k-mesh, bands at 8 k-points): 11 s on 16 vCPUs (AMD EPYC).", "r²SCAN single point with band energies (3 atoms, 7×7×7 k-mesh, bands at 1 k-point): 4 s on 4 vCPUs (AMD EPYC).", "HSE06 single point, 5 runs (cell with vacuum): from 67 s (15 atoms, 25 k-points) to 9.5 min (54 atoms, 9 k-points) on 16 vCPUs, summing to 18 min.", "Together these used 20 vCPU-hours.", "These runs were for 6 cuts of its faces together."]}}